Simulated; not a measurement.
{"formula": "CaRhTeO6", "space_group": "P312", "property": "Bader charges", "method": {"name": "r²SCAN, with Bader's analysis of the density", "program": "our DFT code", "known_error": "In our tests on over 100 crystals, our DFT code's and VASP's mean charges of an element differed by 0.01 e in the median, and by about 0.3 e at most, in perchlorates, where our DFT code's match a calculation with all the electrons."}, "notes": ["Sites are numbered by element in the order of the structure's list, and are given only where an element's atoms differ by 0.05 e or more.", "A range is over the atoms of one site, which the magnetic order or its distortion makes unlike.", "A Bader charge is not an oxidation state: in a salt it's usually smaller, and in an alloy it also counts how the atoms share the space.", "Our own script averages the atoms' charges, and gives any maximum of the density on a bond between two like atoms of a non-metal or metalloid to those atoms.", "The values leave out spin–orbit coupling.", "The remaining notes are on the crystal's structure and ground state.", "The magnetic orders were compared without spin–orbit coupling, which is strong on Rh, and can change which is lowest.", "r²SCAN can choose the wrong magnetic order, or give one to a crystal that really has none."], "caution": "The crystal's structure or ground state is in some doubt; see the notes after the results.", "values": {"mean_charges_e": {"Ca": 1.68, "Rh": 1.66, "Te": 3.36, "O": -1.12}, "charges_of_unlike_sites_e": {"O": {"from": -1.15, "to": -1.07}}, "mean_basin_volumes_Å3": {"Ca": 12.3, "Rh": 11.0, "Te": 8.7, "O": 14.1}}, "structure": {"cell": {"a": 5.178, "c": 5.021}, "sites": [["Ca", "1a", 0, 0, 0], ["Rh", "1d", "1/3", "2/3", 0.5], ["Te", "1f", "2/3", "1/3", 0.5], ["O", "6l", 0.3694, 0.0073, 0.7133]], "relaxed_in": "r²SCAN", "starting_structure": "a calculated one, made by putting other elements into a structure from the Materials Project or the Crystallography Open Database and relaxing it with the learned potential PET-OMat"}, "ground_state": {"method": "r²SCAN", "program": "our DFT code", "energy_above_hull_meV_per_atom": 15, "magnetic_order": "ferromagnetic", "kind_of_order_is_decided_in_this_method": false}, "notes_on_the_results": {"notes": ["The remaining notes are on the crystal's structure and ground state.", "The magnetic order is undecided, since the lowest states are too close to rank with confidence.", "A distortion to a lower symmetry strains the crystal by up to 1.2% and shifts atoms by up to 0.05 Å, which is averaged out in the structure that is given.", "Without a U, the gap in r²SCAN of a compound with moments on an open d shell can be several times too narrow."]}, "run_times": {"this_property": ["Our DFT code, r²SCAN single point with Bader charges (9 atoms, 360 k-points, spin-polarised): 40 s on 16 vCPUs (AMD EPYC)."]}}